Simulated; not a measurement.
{"formula": "La3NSe3", "space_group": "C2/m", "property": "effective masses", "method": {"name": "r²SCAN+rVV10 without spin–orbit coupling or phonons, as the bare bands' conductivity masses, averaged over each edge's carriers at 300 K", "program": "The DFT code and BoltzTraP2 26.3.1", "known_error": "We have no test on bands as narrow as its holes', whose masses depend strongly on the functional, and whose real carriers often hop as small polarons, while in our tests the electrons' masses of 12 semiconductors were 8% off HSE06's."}, "notes": ["A carrier's mass is the harmonic mean over directions.", "The distance to the next band is the least at one k-point, among the states within 0.1 eV of the edge.", "Coordinates of k are in the reciprocal axes of the conventional cell.", "The remaining notes are on the crystal's structure and ground state.", "The gap in r²SCAN+rVV10 is typically 20 to 30% too narrow, by our tests."], "caution": "The crystal's structure or ground state is in some doubt; see the notes after the results.", "values": {"electron_mass_mₑ": 1.5, "electron_masses_by_direction_mₑ": {"at 19° from c": 1.3, "along b": 1.6, "at 19° from the normal to the bc plane": 1.7}, "electron_density_of_states_mass_mₑ": 1.8, "effective_density_of_conduction_states_at_300_K_per_cm3": 6.1e+19, "conduction_bottom_at": "near k = (0, 0.87, 0)", "distance_to_the_next_conduction_band_eV": 0.09, "hole_mass_mₑ": 3.7, "hole_masses_by_direction_mₑ": {"at 9° from [10−1]": 2.0, "at 15° from [101]": 5.5, "along b": 8.4}, "hole_density_of_states_mass_mₑ": 3.6, "effective_density_of_valence_states_at_300_K_per_cm3": 1.7e+20, "valence_top_at": "zone-boundary point k = (0, 0, 0.5)", "distance_to_the_next_valence_band_eV": 0.54}, "structure": {"cell": {"a": 8.325, "b": 12.501, "c": 7.45, "beta": 100.78}, "sites": [["La", "4i", 0.1043, 0, 0.3189], ["La", "8j", 0.1936, 0.3507, 0.2241], ["N", "4i", 0.179, 0, 0.6478], ["Se", "4g", 0, 0.1651, 0], ["Se", "4h", 0, 0.2426, 0.5], ["Se", "4i", 0.3933, 0, 0.1544]], "relaxed_in": "r²SCAN+rVV10", "starting_structure": "a calculated one from the Alexandria database"}, "ground_state": {"method": "r²SCAN+rVV10", "program": "dft", "energy_above_hull_meV_per_atom": 65, "magnetic_order": "none"}, "notes_on_the_results": {"notes": ["The remaining notes are on the crystal's structure and ground state.", "The crystal lies 65 meV per atom above another structure of this formula, one built by analogy with a form of Pr₃NSe₃, in space group Pnma."]}, "run_times": {"this_property": ["r²SCAN+rVV10 single point with band energies, 5 runs (14 atoms, 3×3×3 k-mesh): from 14 s (bands at 48 k-points) to 36 s (bands at 320 k-points) on 16 vCPUs (AMD EPYC), summing to 2.4 min.", "r²SCAN+rVV10 single point with band energies (14 atoms, 3×3×3 k-mesh, bands at 1 k-point): 18 s on 4 vCPUs (AMD EPYC).", "BoltzTraP2, band interpolation and Boltzmann transport (14 atoms, 4 bands, 554 irreducible k-points): 4 s on 4 vCPUs (AMD EPYC).", "Together these used 40 vCPU-minutes."]}}